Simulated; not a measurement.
{"formula": "La2Pd3Cu2", "space_group": "Cmcm", "property": "relaxed structure and formation energy", "method": {"name": "r²SCAN", "program": "dft", "known_error": "On alloys and other crystals with few anions or none in our tests, it missed measured formation enthalpies by 0.05 eV per atom and volumes by 1.5% on average. Its competing phases and elements may have used any of our builds. Put on one zero, their energies agreed within 0.13 meV per atom in nine of ten, but about one magnetic run in fifty ended in another state."}, "notes": ["A learned potential took the relaxation's first steps, and DFT finished it. No distortion of lower symmetry was looked for, except any that an order of spins or orbitals brings, so the crystal may be unstable against one.", "The hull is built from a list of measured and predicted phases of these elements, in the same method. Most of those were relaxed by a learned potential and then loosely by DFT, which in a few left the potential's cell as it was.", "In our tests the cohesive energies of 22 transition metals missed by 0.4 eV per atom on average, and a compound carries its elements' errors in proportion.", "The states at the Fermi level are averaged over about 0.1 eV.", "A label such as La1 counts that element's sites, in the structure's order.", "The formation energy is relative to double hcp La, fcc Pd (ferromagnetic in r²SCAN, unlike the real metal; the moments lower that metal by about 10 meV per Pd atom) and fcc Cu.", "Our list of phases has no other structure of this formula, so none was compared."], "values": {"formation_energy_eV_per_atom": -0.582, "energy_above_hull_meV_per_atom": 58, "cohesive_energy_eV_per_atom": 4.57, "band_gap_eV": 0.0, "states_at_fermi_level_per_eV_per_atom": 0.41, "unenhanced_sommerfeld_coefficient_mJ_per_K2_per_mol_of_atoms": 0.97, "density_g_per_cm3": 8.48, "volume_Å3_per_atom": 20.25, "magnetic_order": "none", "dimensions_of_bonding": 3, "is_polar": false, "nearest_neighbours_Å": {"Pd–Cu": 2.55, "La–Pd": 2.94}, "neighbours": {"La1": "9 Pd (1 at 2.94, 4 at 3.06 and 4 at 3.53 Å), 4 Cu at 3.53 Å and 4 La (2 at 4.03 and 2 at 4.13 Å)", "La2": "6 Pd at 3.05 Å, 6 Cu (2 at 3.05 and 4 at 3.11 Å) and 4 La (2 at 4.03 and 2 at 4.13 Å) [2 more Pd at 3.81 Å]", "Pd1": "6 Cu (4 at 2.55 and 2 at 2.68 Å) and 3 La (1 at 2.94 and 2 at 3.05 Å)", "Pd2": "1 Cu at 2.63 Å, 2 Pd at 2.64 and 2.75 Å and 6 La (2 at 3.05, 2 at 3.06 and 2 at 3.53 Å)", "Cu": "4 Pd (2 at 2.55, 1 at 2.63 and 1 at 2.68 Å), 3 Cu (1 at 2.85 and 2 at 2.97 Å) and 3 La (1 at 3.05 and 2 at 3.11 Å)"}, "lowest_mixture_of_other_formulas": [{"formula": "La3Pd5", "space_group": "Fdd2", "share_of_atoms": 0.571, "formation_energy_eV_per_atom": -0.879, "structure_is_by_analogy": true}, {"formula": "LaPdCu4", "space_group": "Cmmm", "share_of_atoms": 0.429, "formation_energy_eV_per_atom": -0.319, "structure_is_from": "our own calculations"}], "energy_above_that_mixture_meV_per_atom": 58}, "structure": {"cell": {"a": 4.134, "b": 18.92, "c": 7.25}, "sites": [["La", "4c", 0, 0.0667, 0.25], ["La", "4c", 0, 0.8406, 0.25], ["Pd", "4c", 0, 0.2218, 0.25], ["Pd", "8f", 0, 0.4342, 0.0606], ["Cu", "8f", 0, 0.3023, 0.5537]], "relaxed_in": "r²SCAN", "before_relaxation": {"source": "a calculated one from the Alexandria database", "space_group": "Cmcm", "cell": {"a": 4.151, "b": 19.093, "c": 7.324}, "sites": [["La", "4c", 0, 0.0658, 0.25], ["La", "4c", 0, 0.8406, 0.25], ["Pd", "4c", 0, 0.2226, 0.25], ["Pd", "8f", 0, 0.4344, 0.0611], ["Cu", "8f", 0, 0.3034, 0.5539]]}}, "notes_on_the_results": {"notes": ["No lower state came from starting with parallel or opposed spins."]}, "run_times": {"relaxation_and_ground_state": ["The learned potential PET-MAD, first guess at the structure, which DFT may not use (14 atoms): 17 s on 4 vCPUs (AMD EPYC).", "r²SCAN single point, 5 runs (14 atoms): from 21 s (120 k-points, light settings) to 55 s (360 k-points) on 4 vCPUs, summing to 3.5 min.", "r²SCAN single point, 5 runs (spin-polarised, light settings): from 8 s (14 atoms, 120 k-points) to 36 s (28 atoms, 60 k-points) on 16 vCPUs, summing to 88 s.", "r²SCAN single point (28 atoms, 60 k-points, spin-polarised, light settings): 4 s on one H100 GPU.", "r²SCAN relaxation (14 atoms, 162 k-points, 6 steps): 2.3 min on 4 vCPUs (Intel Xeon Platinum 8259CL).", "r²SCAN single point with band energies (14 atoms, 200 k-points, bands at 168 k-points): 19 s on 16 vCPUs (AMD EPYC).", "Together these used 53 vCPU-minutes and 4 s of an H100."]}}